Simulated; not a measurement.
{"formula": "LiCoO2", "space_group": "R-3m", "property": "an insulator's quasiparticle gap, as photoemission measures it", "method": {"name": "a repeat of G₀W₀, starting from the crystal as relaxed in r²SCAN+U (U = 2.3 eV on Co)", "program": "VASP 6.6.1", "settings": {"start": "r²SCAN"}, "as_run": ["G₀W₀ was repeated only on a coarser k-mesh and with the smaller bases, with no estimate of the repeat's own error. The corrections for finer meshes and for the largest basis are our DFT code's in both results, and are unchecked."], "by_quantity": ["band gap, least direct gap: G₀W₀ from r²SCAN"], "the_first_calculation_in_general": "One step of many-body perturbation theory corrects a starting functional's band edges for screened exchange and correlation. Excitons, phonons and spin–orbit coupling, which usually lower absorption edges, are left out. Started from r²SCAN it averaged 0.1 eV above 24 simple solids' measured gaps, and started from HSE06 0.3, scattering by 0.2. From r²SCAN, shallow filled d levels left gaps too narrow, by 1.4 eV in CuCl and 0.5 in ZnO, probably partly because our basis is incomplete. Our DFT code calculates the quasiparticle levels. Our own scripts extrapolate them in plane waves and k-points, interpolate the corrections onto the crystal's denser bands, and for heavy atoms may estimate spin–orbit coupling from its effect in r²SCAN."}, "caution": "Some of these results are doubtful; see the notes after them.", "structure": {"cell": {"a": 2.807, "c": 14.002}, "sites": [["Li", "3a", 0, 0, 0], ["Co", "3b", 0, 0, 0.5], ["O", "6c", 0, 0, 0.2398]], "relaxed_in": "r²SCAN+U (U = 2.3 eV on Co)", "starting_structure": "a measured one from the Crystallography Open Database"}, "values": {"band_gap_by_G₀W₀_from_r²SCAN_in_eV": 2.92, "least_direct_gap_by_G₀W₀_from_r²SCAN_in_eV": 2.96, "excess_of_the_least_direct_gap_over_the_band_gap_by_G₀W₀_from_r²SCAN_in_eV": 0.03}, "notes_on_the_results": {"notes": ["VASP repeated G₀W₀ from r²SCAN on the ground state's structure, with its own PAW files, on 128 k-points. A band edge lies off that mesh, so the two codes are taken to differ there as they do on it. VASP also repeated the runs that extrapolate the basis, up to a cutoff of 400 eV in the screening, on a coarse mesh. The corrections for finer meshes and higher cutoffs are our DFT code's.", "Band gap by G₀W₀: 2.92 eV with VASP's runs in place of those of our DFT code, against 2.95 from our DFT code alone. The least direct gap is 2.96 eV, against 2.99.", "G₀W₀ was repeated only on a coarser k-mesh and with the smaller bases, with no estimate of the repeat's own error. The corrections for finer meshes and for the largest basis are our DFT code's in both results, and are unchecked."]}, "run_times": {"this_calculation": ["VASP, G₀W₀@r²SCAN quasiparticle energies with their ground state, 4 runs (4 atoms): from 27 s (16 k-points, 96 bands, 100 eV screening cutoff) to 3.1 min (128 k-points, 96 bands, 100 eV screening cutoff) on 16 vCPUs, summing to 5.8 min."]}}